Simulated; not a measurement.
{"formula": "Bi4MnSe7", "space_group": "C2/m", "property": "orbital make-up of the electronic states", "method": {"name": "r²SCAN+rVV10, with Löwdin's projections of the states", "program": "our DFT code", "known_error": "In our tests on 61 crystals, our DFT code and VASP agreed within 0.05 eV on a centre and 1 point on a share nine times in ten, but another choice of orbitals often changes a share by 10 to 60% of itself, and typically moves a centre by 0.1 eV, or by 0.3 for an early metal's d and 0.7 for a metal's p."}, "notes": ["Our DFT code projects the states on free atoms' orbitals, made orthogonal by Löwdin's method, and our own script averages over energy, so counts and shares are approximate.", "A shell's centre is the mean energy of the middle 80% of its filled states, over all its element's atoms, and its marks are the means around their 10% and 90% points. Its count includes its share of the bonds, so a formally empty shell has one too.", "Energies are from the valence-band top, and states are counted down to −12 eV, or −17 for Bi 6s, Bi 6p and Se 4p. A shell may have gaps between its marks, so its centre is a mean and needn't be a level. Weight in a distant band can pull a mark far out, and the centre too.", "The shares of the highest filled and the lowest empty state are means over any states that are degenerate with them. Those within 0.3 eV can differ, since a flatter band nearby can outweigh that state.", "The rest of the states lies in shells that aren't named, such as most elements' outer s, or in no orbital, as between the atoms. Most metals' empty p shells aren't projected on, so their neighbours' counts and shares take in part of that weight.", "These states are calculated without spin–orbit coupling, which would split Bi 6p and Se 4p, and could mix or swap the make-up of the band edges.", "The remaining notes are on the crystal's structure and ground state.", "A non-collinear magnetic order, of which none was calculated, may be lower.", "The ground state's band edges weren't searched for again with spin–orbit coupling, so its gap with that may be too wide. The ground state's two gaps alone don't show whether spin–orbit coupling has inverted the bands.", "Without spin–orbit coupling, the gap in r²SCAN+rVV10 of a compound of Pb, Bi or Po can be far wider than the real one, as it is in PbTe and Bi₂Te₃.", "With spin–orbit coupling a gap in r²SCAN+rVV10 is usually too narrow, unless the bands are inverted, so it needn't be nearer the real one than the gap without.", "r²SCAN+rVV10 can choose the wrong magnetic order, or give one to a crystal that really has none."], "values": {"filled_shells": {"Bi 6s": {"electrons_per_atom": 2.0, "centre_eV": -10.49, "lower_mark_eV": -13.8, "upper_mark_eV": -4.2}, "Bi 6p": {"electrons_per_atom": 2.3, "centre_eV": null, "lower_mark_eV": null, "upper_mark_eV": -1.8}, "Mn 3d": {"electrons_per_atom": 5.3, "centre_eV": -2.99, "lower_mark_eV": -4.1, "upper_mark_eV": -1.2}, "Se 4p": {"electrons_per_atom": 4.6, "centre_eV": -2.46, "lower_mark_eV": -5.0, "upper_mark_eV": -0.7}}, "shares_within_0.3_eV_of_the_valence_band_top_percent": {"Se 4p": 68, "Mn 3d": 18, "Bi 6p": 5, "Bi 6s": 4, "the rest": 4}, "shares_within_0.3_eV_of_the_conduction_band_bottom_percent": {"Bi 6p": 69, "Se 4p": 11, "Mn 3d": 1, "Bi 6s": 1, "the rest": 18}, "shares_of_the_highest_filled_state_percent": {"Se 4p": 73, "Mn 3d": 16, "Bi 6s": 6, "Bi 6p": 3, "the rest": 3}, "shares_of_the_lowest_empty_state_percent": {"Bi 6p": 74, "Se 4p": 3, "Mn 3d": 1, "Bi 6s": 1, "the rest": 21}}, "structure": {"cell": {"a": 13.381, "b": 4.106, "c": 12.397, "beta": 104.91}, "sites": [["Bi", "4i", 0.1221, 0, 0.4275], ["Bi", "4i", 0.3204, 0, 0.1604], ["Mn", "2a", 0, 0, 0], ["Se", "2d", 0, 0.5, 0.5], ["Se", "4i", 0.028, 0, 0.8014], ["Se", "4i", 0.258, 0, 0.6464], ["Se", "4i", 0.3519, 0, 0.9497]], "relaxed_in": "r²SCAN+rVV10", "starting_structure": "a calculated one, made by putting other elements into a structure from the Materials Project or the Crystallography Open Database and relaxing it with the learned potential PET-OMat"}, "ground_state": {"method": "r²SCAN+rVV10", "program": "our DFT code", "energy_above_hull_meV_per_atom": 11, "magnetic_order": "antiferromagnetic"}, "notes_on_the_results": {"notes": ["Part of Bi 6p lies far down, among the s bands, which pull its lower mark down to −11.2 eV, and can pull its centre too, which comes out at −4.07 eV, so neither is given as a value."]}, "run_times": {"this_property": ["Our DFT code, r²SCAN+rVV10 single point with density of states (24 atoms, 63 k-points, 350-point k-mesh for the density of states, spin-polarised): 2.8 min on 16 vCPUs (AMD EPYC)."]}}